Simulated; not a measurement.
{"formula": "CsNdS2", "space_group": "R-3m", "property": "Seebeck coefficient against doping and temperature", "of": {"carriers": "holes"}, "method": {"name": "Boltzmann equation at a constant relaxation time, on HSE06's bands without spin–orbit coupling, as our own script fitted them to its levels and r²SCAN's", "program": "Our DFT code and BoltzTraP2 26.3.1", "known_error": "In our only tests with gaps over 1 eV in r²SCAN, on three oxides and TiCoSb, whose gaps reach 2.2 eV, it fell short of all 14 measured coefficients, typically by a third. Those tests were with spin–orbit coupling. Our checks add no k-points between the lines that a note describes, so a value can occasionally be off by several times what they show, above all where many bands cross near an edge, as in a supercell."}, "notes": ["Each mass is that of one parabolic band with as many holes and the same conductivity or Seebeck coefficient.", "The values without an axis are for grains of all orientations side by side.", "While one sign of carrier conducts, the coefficient depends on how the relaxation time changes with energy, and not on its length. The second set of values has scattering in proportion to the density of states, which in doped crystals missed measurements by more, nearly always falling short, and sometimes had the wrong sign.", "Doping only moves the Fermi level in the static crystal's bands, which is crude at 10²¹ per cm³. Phonon drag and polarons are left out, and whether the crystal can be so doped or so heated isn't calculated.", "The remaining notes are on the crystal's structure and ground state.", "Nd is calculated as trivalent, with its 4f electrons held in the core, so their moment and levels are left out. Its PAW file is pslibrary's, regenerated with an added f projector that was set by agreement with VASP.", "The gap in r²SCAN+rVV10 is usually too narrow, but the 4f levels that are left out, above all Pr's and Tb's, can really lie inside a wide gap, and make the real one narrower still."], "caution": "Some of these results are doubtful; see the notes after them.", "values": {"net_doping_per_cm3": [1e+18, 1e+19, 1e+20, 1e+21], "seebeck_coefficient_microvolt_per_K": {"300 K": [578, 382, 199, 92], "600 K": [711, 513, 320, 160], "900 K": [784, 586, 390, 208]}, "seebeck_coefficient_with_scattering_by_density_of_states_microvolt_per_K": {"300 K": [509, 312, 127, 5], "600 K": [614, 416, 222, 70], "900 K": [688, 490, 294, 125]}, "seebeck_coefficient_by_axis_microvolt_per_K": {"a": {"300 K": [578, 381, 197, 83], "600 K": [704, 506, 313, 154], "900 K": [779, 581, 385, 205]}, "c": {"300 K": [585, 389, 217, 156], "600 K": [765, 567, 375, 199], "900 K": [816, 618, 420, 226]}}, "conductivity_over_relaxation_time_1e18_per_ohm_m_s": {"300 K": [0.029, 0.29, 2.7, 19], "600 K": [0.021, 0.21, 2.0, 17], "900 K": [0.017, 0.17, 1.7, 15]}, "conductivity_over_relaxation_time_by_axis_1e18_per_ohm_m_s": {"a": {"300 K": [0.04, 0.4, 3.8, 25], "600 K": [0.028, 0.28, 2.7, 22], "900 K": [0.022, 0.22, 2.2, 19]}, "c": {"300 K": [0.0074, 0.073, 0.68, 7.4], "600 K": [0.0073, 0.073, 0.73, 7.7], "900 K": [0.0072, 0.072, 0.72, 7.3]}}, "fermi_level_below_the_valence_band_top_eV": {"300 K": [-0.11, -0.05, 0.02, 0.13], "600 K": [-0.29, -0.17, -0.05, 0.1], "900 K": [-0.5, -0.32, -0.14, 0.06]}, "conductivity_mass_in_electron_masses": {"300 K": [0.97, 0.97, 1.0, 1.5], "600 K": [1.3, 1.3, 1.4, 1.7], "900 K": [1.7, 1.7, 1.7, 1.9]}, "seebeck_mass_in_electron_masses": {"300 K": [1.9, 1.9, 2.0, 3.3], "600 K": [2.7, 2.7, 2.8, 3.4], "900 K": [3.2, 3.2, 3.2, 3.4]}, "highest_power_factor_over_relaxation_time_1e10_W_per_m_K2_s": {"300 K": 16, "600 K": 44, "900 K": 66}, "doping_at_that_power_factor_per_cm3": {"300 K": 1e+21, "600 K": 1e+21, "900 K": 1e+21}, "seebeck_coefficient_at_that_power_factor_microvolt_per_K": {"300 K": 92, "600 K": 160, "900 K": 208}, "with_a_coefficient_of_at_least_100_microvolt_per_K": {"highest_power_factor_over_relaxation_time_1e10_W_per_m_K2_s": {"300 K": 15}, "doping_at_that_power_factor_per_cm3": {"300 K": 7e+20}, "seebeck_coefficient_at_that_power_factor_microvolt_per_K": {"300 K": 100}}, "gap_of_these_bands_eV": 3.0}, "structure": {"cell": {"a": 4.206, "c": 24.178}, "sites": [["Cs", "3a", 0, 0, 0], ["Nd", "3b", 0, 0, 0.5], ["S", "6c", 0, 0, 0.2296]], "relaxed_in": "r²SCAN+rVV10", "starting_structure": "a calculated one from the Materials Project"}, "ground_state": {"method": "r²SCAN+rVV10", "program": "our DFT code", "energy_above_hull_meV_per_atom": 0, "magnetic_order_without_4f_moments": "none"}, "notes_on_the_results": {"notes": ["The bands are r²SCAN's, corrected by a fit to HSE06's own levels at 56 k-points. Near the edges the fit misses a point that is left out of it by about 1 meV, on average.", "The bands have a gap of 3.00 eV, against a gap of 2.45 eV in r²SCAN. The 4f electrons of Nd are held in the core. That leaves out their moments, which would scatter the carriers, and their levels, which may lie in the gap and trap them.", "Within 0.3 eV of their top, the valence bands have maxima at Γ (one valley, shared by 2 bands), at Γ (one valley, 0.13 eV lower) and at a point near k = (0.23, 0, 0.9) (6 valleys, 0.13 eV lower). Here k is in the reciprocal axes of the conventional cell. Valleys with a barrier of under 15 meV between them count as one. Where two bands cross, the interpolation can make the crossing look like a valley.", "These bands leave out spin–orbit coupling, which our DFT code can't give with the PAW files that we made to hold 4f in the core. It would change the coefficient wherever it splits or moves a band's edge, and may well split the holes', which several bands share. In VASP's r²SCAN, the bands have a gap of 2.41 eV with it, and a gap of 2.46 eV without.", "The sums count the calculated bands' states within 1.2 eV of the band edges, with BoltzTraP2's limit on the Fermi function's argument (fd._FD_XMAX) set to 60. For the second set, our script finds the mean squared velocity at each energy in bins of 0.005 meV, on up to eight randomly shifted k-meshes.", "BoltzTraP2 interpolated the bands from 1,486 k-points that symmetry leaves distinct, and misses further points near the edges by about 1 meV. The crystal's lattice planes lie up to 8.1 Å apart, so each k-point near a band edge was put on a line of 16 across the zone, at right angles to those planes. As a check, the sums were repeated with lines of half as many, and with a Fourier series that is smoother from one line to the next, each time with other random shifts. That changes the given tables of Seebeck coefficients and conductivities by 4% or less, with a coefficient's size taken as at least 86 μV/K and at most 500.", "The highest power factor is sought among the dopings of 10¹⁷ to 10²¹ per cm³ that give the coefficient the carriers' own sign, and leave the Fermi level within 0.5 eV of the gap. At 300, 600 and 900 K it is still rising at one of those limits. At 300 K its coefficient is under 100 μV/K in size, so the carriers' own conduction of heat would leave a poor thermoelectric."]}, "run_times": {"this_property": ["Our DFT code, r²SCAN single point, 2 runs (4 atoms): 4 s (100 k-points) and 9 s (392 k-points) on 4 vCPUs (AMD EPYC).", "Our DFT code, r²SCAN single point with band energies, 7 runs (4 atoms, 100 k-points): from 5 s (bands at 8 k-points) to 12 s (bands at 164 k-points) on 4 vCPUs (AMD EPYC), summing to 52 s.", "Gaussian-process model of a hybrid's correction to the bands, 3 runs: 1 to 2 s each on 4 vCPUs (Intel Xeon), summing to 4 s.", "Our DFT code, HSE06 single point with band energies, 2 runs (4 atoms, 49 k-points, light settings): 89 s (bands at 20 k-points) and 97 s (bands at 28 k-points) on 16 vCPUs (AMD EPYC).", "Our DFT code, r²SCAN single point with band energies, 5 runs (4 atoms, 100 k-points): from 11 s (bands at 238 k-points) to 13 s (bands at 237 k-points) on 16 vCPUs (Intel Xeon), summing to 61 s.", "BoltzTraP2, band interpolation and Boltzmann transport, 3 runs (4 atoms, 4 bands): from 21 s (750 irreducible k-points) to 29 s (1,486 irreducible k-points) on 4 vCPUs (AMD EPYC), summing to 74 s.", "BoltzTraP2, band interpolation and search for valleys (4 atoms, 4 bands, 303 irreducible k-points): 6 s on 4 vCPUs (AMD EPYC).", "Together these used 76 vCPU-minutes."]}}